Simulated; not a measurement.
{"formula": "Ag2TeO4", "space_group": "C2/m", "property": "electric field gradients and quadrupole couplings", "method": {"name": "r²SCAN", "program": "dft", "known_error": "In our tests on 74 crystals, 83 quadrupole couplings of various elements lay typically 10% from the measured ones, and within 25% four times in five, though small ones can be far off."}, "notes": ["The gradients are for atoms at rest. Vzz is the tensor's principal value of largest size. A coupling is the size of eQVzz/h, for the isotope's tabulated quadrupole moment Q (Stone, IAEA, INDC(NDS)-0833, 2021). A site's number counts its element's sites in the structure's order.", "Spin–orbit coupling is left out, which can move the gradients at and beside Te. In our tests it moved some heavy elements' by next to nothing, and Bi's in Bi₂Se₃ by over half.", "The remaining notes are on the crystal's structure and ground state.", "r²SCAN puts Cu's and Ag's filled d levels too high, so such a compound's gap is typically 0.8 to 1.5 eV too narrow, and can close."], "caution": "Some of these results are doubtful; see the notes after them.", "structure": {"cell": {"a": 12.601, "b": 3.087, "c": 5.212, "beta": 111.35}, "sites": [["Ag", "4i", 0.301, 0, 0.334], ["Te", "2a", 0, 0, 0], ["O", "4i", 0.1417, 0, 0.9636], ["O", "4i", 0.4508, 0, 0.7323]], "relaxed_in": "r²SCAN", "starting_structure": "a calculated one from the Alexandria database"}, "values": {"sites": {"Ag": {"Vzz_1e21_V_per_m2": -8.45, "asymmetry": 0.87}, "Te": {"Vzz_1e21_V_per_m2": -27.9, "asymmetry": 0.37}, "O1": {"Vzz_1e21_V_per_m2": 14.9, "asymmetry": 0.56, "Vzz_axis": "towards a neighbouring Te", "isotope": "17O", "quadrupole_coupling_size_MHz": 9.21, "highest_NQR_line_MHz": 2.62}, "O2": {"Vzz_1e21_V_per_m2": -13.7, "asymmetry": 0.53, "Vzz_axis": "at 84° to its shortest bond (to Te)", "isotope": "17O", "quadrupole_coupling_size_MHz": 8.48, "highest_NQR_line_MHz": 2.42}}}, "ground_state": {"method": "r²SCAN", "program": "dft", "energy_above_hull_meV_per_atom": 44, "magnetic_order": "none"}, "notes_on_the_results": {"notes": ["By Löwdin's projections, O1's p orbital along the axis of Vzz holds 1.43 electrons, and the two across it 1.82 each on average; O2's p orbital along the axis of Vzz holds 1.89 electrons, and the two across it 1.57 each on average. These counts move charge from anions to cations, so they compare only between sites with like neighbours, and to about 0.03 electron. In our tests such counts followed large changes of a gradient, but not always those of about 10%.", "At Ag and Te, a coarser mesh of k-points may change the gradient by up to a quarter, or by 0.04 × 10²¹ V/m² where it is small.", "Where the asymmetry is near 1, Vzz's sign and axis say little.", "The remaining notes are on the crystal's structure and ground state.", "The crystal lies 44 meV per atom above another structure of this formula, one from the Materials Project in space group C2/c."]}, "run_times": {"this_property": ["r²SCAN single point with electric field gradients, 2 runs (7 atoms): 15 s (2,160 k-points) and 27 s (4,680 k-points) on 16 vCPUs (AMD EPYC).", "r²SCAN single point (7 atoms, 1,024 k-points): 11 s on 16 vCPUs (AMD EPYC).", "Together these used 14 vCPU-minutes."]}}